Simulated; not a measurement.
{"formula": "CaTaF7", "space_group": "P2_1/m", "property": "electric field gradients and quadrupole couplings", "method": {"name": "r²SCAN", "program": "dft", "known_error": "In our tests on 74 crystals, 83 quadrupole couplings of various elements lay typically 10% from the measured ones, and within 25% four times in five, though small ones can be far off."}, "notes": ["The gradients are for atoms at rest. Vzz is the tensor's principal value of largest size. A coupling is the size of eQVzz/h, for the isotope's tabulated quadrupole moment Q (Stone, IAEA, INDC(NDS)-0833, 2021). A site's number counts its element's sites in the structure's order.", "Spin–orbit coupling is left out, which can move the gradients at and beside Ta. In our tests it moved some heavy elements' by next to nothing, and Bi's in Bi₂Se₃ by over half.", "The remaining notes are on the crystal's structure and ground state.", "The gap of a halide in r²SCAN is typically 25 to 35% too narrow, by our tests."], "caution": "The crystal's structure or ground state is in some doubt; see the notes after the results.", "values": {"sites": {"Ca": {"Vzz_1e21_V_per_m2": -0.91, "asymmetry": 0.13, "Vzz_axis": "at 30° to its shortest bond (to F)", "isotope": "43Ca", "quadrupole_coupling_size_MHz": 0.899, "highest_NQR_line_MHz": 0.192}, "Ta": {"Vzz_1e21_V_per_m2": -8.09, "asymmetry": 0.17, "isotope": "181Ta", "quadrupole_coupling_size_MHz": 620, "highest_NQR_line_MHz": 132}, "F1": {"Vzz_1e21_V_per_m2": 9.11, "asymmetry": 0.5}, "F2": {"Vzz_1e21_V_per_m2": 8.95, "asymmetry": 0.65}, "F3": {"Vzz_1e21_V_per_m2": 10.5, "asymmetry": 0.16}, "F4": {"Vzz_1e21_V_per_m2": 8.44, "asymmetry": 0.78}, "F5": {"Vzz_1e21_V_per_m2": 9.42, "asymmetry": 0.45}}}, "structure": {"cell": {"a": 4.758, "b": 7.04, "c": 6.505, "beta": 94.57}, "sites": [["Ca", "2e", 0.028, 0.25, 0.3208], ["Ta", "2e", 0.4762, 0.25, 0.7805], ["F", "2e", 0.1734, 0.25, 0.9576], ["F", "2e", 0.6041, 0.25, 0.4982], ["F", "2e", 0.6684, 0.25, 0.0602], ["F", "4f", 0.1942, 0.0753, 0.6316], ["F", "4f", 0.3125, 0.5184, 0.2159]], "relaxed_in": "r²SCAN", "starting_structure": "a guess, made by putting other elements into another crystal's structure, and relaxing or resizing it with learned potentials"}, "ground_state": {"method": "r²SCAN", "program": "dft", "energy_above_hull_meV_per_atom": 14, "magnetic_order": "none"}, "notes_on_the_results": {"notes": ["The remaining notes are on the crystal's structure and ground state.", "The crystal lies 14 meV per atom above another structure of this formula, one from the Materials Project in space group P2_1/c."]}, "run_times": {"this_property": ["r²SCAN single point with electric field gradients (18 atoms, 200 k-points): 8 s on 16 vCPUs (AMD EPYC)."]}}